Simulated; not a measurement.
{"formula": "SrCa3Pd", "space_group": "Amm2", "property": "orbital make-up of the electronic states", "method": {"name": "r²SCAN, with Löwdin's projections of the states", "program": "our DFT code", "known_error": "In our tests on 61 crystals, our DFT code and VASP agreed within 0.05 eV on a centre and 1 point on a share nine times in ten, but another choice of orbitals often changes a share by 10 to 60% of itself, and typically moves a centre by 0.1 eV, or by 0.3 for an early metal's d and 0.7 for a metal's p."}, "notes": ["Our DFT code projects the states on free atoms' orbitals, made orthogonal by Löwdin's method, and our own script averages over energy, so counts and shares are approximate.", "A shell's centre is the mean energy of the middle 80% of its filled states, over all its element's atoms, and its marks are the means around their 10% and 90% points. Its count includes its share of the bonds, so a formally empty shell has one too.", "Energies are from the Fermi level, and states are counted down to −12 eV. A shell may have gaps between its marks, so its centre is a mean and needn't be a level. Weight in a distant band can pull a mark far out, and the centre too.", "Densities of states are of both spins, and are converged to about 5%, except beside narrow peaks and in dips. Those at the Fermi level are averaged over about 0.1 eV, so beside a steep edge they take in its tail.", "The rest of the states lies in shells that aren't named, such as most elements' outer s, or in no orbital, as between the atoms. Most metals' empty p shells aren't projected on, so their neighbours' counts and shares take in part of that weight.", "The empty d shells of Sr and Ca are projected on for the shares, and not for the counts.", "The d shells of Sr and Ca are wide enough to take in part of the neighbours' states, so their weight at the Fermi level can be too high."], "structure": {"cell": {"a": 8.069, "b": 3.965, "c": 23.211}, "sites": [["Sr", "2a", 0, 0, 0], ["Sr", "2a", 0, 0, 0.2544], ["Ca", "2b", 0.5, 0, 0.0159], ["Ca", "2b", 0.5, 0, 0.7567], ["Ca", "4c", 0.2527, 0, 0.6254], ["Ca", "4c", 0.2587, 0, 0.3873], ["Pd", "2a", 0, 0, 0.8627], ["Pd", "2b", 0.5, 0, 0.1553]], "relaxed_in": "r²SCAN", "starting_structure": "a calculated one from the Alexandria database"}, "values": {"filled_shells": {"Pd 4d": {"electrons_per_atom": 9.7, "centre_eV": -2.99, "lower_mark_eV": -3.2, "upper_mark_eV": -2.8}}, "states_at_the_fermi_level_per_eV_per_atom": 0.71, "mean_states_per_eV_per_atom_in_ranges_from_the_fermi_level": {"−1.5 to 0 eV": 0.59, "−0.3 to 0 eV": 0.75, "0 to 0.3 eV": 0.72, "0 to 1.5 eV": 1.08}, "shares_at_the_fermi_level_percent": {"Ca 3d": 44, "Sr 4d": 22, "Pd 4d": 2, "the rest": 31}, "states_at_the_fermi_level_per_eV_per_atom_of_its_element": {"Sr 4d": 0.79, "Ca 3d": 0.53, "Pd 4d": 0.068}}, "ground_state": {"method": "r²SCAN", "program": "our DFT code", "energy_above_hull_meV_per_atom": 45, "magnetic_order": "none"}, "notes_on_the_results": {"notes": ["Within 1.5 eV of the Fermi level the density of states, per eV and atom and averaged over about 0.1 eV, is highest (1.55) at +1.20 eV. Within 1.5 eV of the Fermi level it is lowest (0.37) at the lower end of that range."]}, "run_times": {"this_property": ["Our DFT code, r²SCAN single point with density of states, 2 runs (10 atoms, 405 k-points, 2,312-point k-mesh for the density of states): 2.9 to 3.7 min each on 16 vCPUs (Intel Xeon).", "Of these, the runs added for the analysis of the shells (methods run: r²SCAN) used 46 vCPU-minutes.", "Of these, the runs added for the analysis of the Fermi level (methods run: r²SCAN) used 59 vCPU-minutes.", "A calculation may also rest on runs that weren't added for it."]}}